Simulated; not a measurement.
{"formula": "TlAc4I5", "space_group": "C2/m", "property": "Bader charges", "method": {"name": "r²SCAN+rVV10, with Bader's analysis of the density", "program": "our DFT code", "known_error": "In our tests on over 100 crystals, our DFT code's and VASP's mean charges of an element differed by 0.01 e in the median, and by about 0.3 e at most, in perchlorates, where our DFT code's match a calculation with all the electrons."}, "notes": ["Sites are numbered by element in the order of the structure's list, and are given only where an element's atoms differ by 0.05 e or more.", "A Bader charge is not an oxidation state: in a salt it's usually smaller, and in an alloy it also counts how the atoms share the space.", "Our own script averages the atoms' charges, and gives any maximum of the density on a bond between two like atoms of a non-metal or metalloid to those atoms.", "Electrons between the atoms, as in an electride, count as an atom's unless the density has a maximum there.", "The values leave out spin–orbit coupling."], "values": {"mean_charges_e": {"Tl": -2.4, "Ac": 1.64, "I": -0.83}, "charges_of_unlike_sites_e": {"I1": -0.84, "I2": -0.78, "I3": -0.87}, "mean_basin_volumes_Å3": {"Tl": 48.0, "Ac": 30.4, "I": 52.3}}, "structure": {"cell": {"a": 20.308, "b": 4.691, "c": 9.443, "beta": 103.6}, "sites": [["Tl", "2a", 0, 0, 0], ["Ac", "4i", 0.1618, 0, 0.069], ["Ac", "4i", 0.4927, 0, 0.7647], ["I", "2c", 0, 0, 0.5], ["I", "4i", 0.3214, 0, 0.6634], ["I", "4i", 0.3347, 0, 0.1951]], "relaxed_in": "r²SCAN+rVV10", "starting_structure": "a calculated one from the Alexandria database"}, "ground_state": {"method": "r²SCAN+rVV10", "program": "our DFT code", "energy_above_hull_meV_per_atom": 26, "magnetic_order": "none"}, "run_times": {"this_property": ["Our DFT code, r²SCAN+rVV10 single point with Bader charges (10 atoms, 240 k-points): 48 s on 16 vCPUs (Intel Xeon)."]}}